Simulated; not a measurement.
{"formula": "Bi9I2", "space_group": "P2_1/m", "property": "optical response and colour of a metal", "method": {"name": "r²SCAN+rVV10", "program": "dft", "known_error": "In our tests on 21 metals, its reflectance near 633 nm missed the measured one by 4 percentage points in the median, but by 19 to 28 in copper, TiN and AuAl₂, and in an earlier test by 38 in VN."}, "notes": ["The spectrum is that of independent particles, without local fields or spin–orbit coupling. The free electrons' damping isn't calculated, but taken as 0.1 eV. The transitions between bands are smeared by 0.1 eV, and their lifetimes, which would smooth peaks and dips, are left out.", "A reflectance is a flat surface's at normal incidence, and the colour is that of its mirror reflection in daylight. They and ε are means over polarisations. The film is free-standing and has that mean ε, and the sunlight is AM1.5G. The sphere is far smaller than the wavelength, and a value for a range is a mean over photon energy.", "Local fields would change ε most for light polarised perpendicular to its chains.", "The lowest plasmon is taken as the first energy at which ε₁ rises through zero with an ε₂ under 2, or under 5 if that zero is sharp. The strongest peak of energy loss can lie far higher. Over 8 eV ε₁ often grazes zero, so the plasmon can be many eV wide, and another zero could have counted. Its energy hasn't been tested against measurement."], "structure": {"cell": {"a": 13.35, "b": 4.41, "c": 15.326, "beta": 115.21}, "sites": [["Bi", "2e", 0.0043, 0.25, 0.3328], ["Bi", "2e", 0.1153, 0.25, 0.8104], ["Bi", "2e", 0.1998, 0.25, 0.2815], ["Bi", "2e", 0.3062, 0.25, 0.7515], ["Bi", "2e", 0.3766, 0.25, 0.1604], ["Bi", "2e", 0.5725, 0.25, 0.1062], ["Bi", "2e", 0.6824, 0.25, 0.5714], ["Bi", "2e", 0.7421, 0.25, 0.9826], ["Bi", "2e", 0.9389, 0.25, 0.9292], ["I", "2e", 0.4851, 0.25, 0.6267], ["I", "2e", 0.8369, 0.25, 0.4653]], "relaxed_in": "r²SCAN+rVV10", "starting_structure": "a measured one from the Crystallography Open Database"}, "values": {"unscreened_plasma_energy_of_free_electrons_eV": 2.19, "least_unscreened_plasma_energy_over_polarisations_eV": 1.42, "polarisation_of_plasmon_and_onset": "in the direction in which the crystal conducts best", "lowest_plasmon_eV": 15.0, "interband_onset_eV": null, "reflectance_percent": {"450 nm": 64, "550 nm": 57, "633 nm": 54, "650 nm": 53}, "permittivity_at_633_nm": {"ε1": 18, "ε2": 26}, "interband_ε2": {"0.5 eV": 29, "0.75 eV": 13, "1 eV": 17, "1.25 eV": 13, "1.5 eV": 14, "2 eV": 27, "3 eV": 21, "5 eV": 4.2}, "colour_CIELAB": {"L*": 80, "a*": 0, "b*": -6, "C*": 6}, "sunlight_absorbed_by_an_opaque_piece_percent": 48, "daylight_through_a_10_nm_film_percent": 14, "width_of_hyperbolic_range_eV": 0.0, "absorption_of_a_small_sphere_in_water_um2_per_um3": {"400 to 700 nm": 8.2, "700 to 1350 nm": 3.2}, "mean_interband_ε2_from_800_to_2500_nm": 15}, "ground_state": {"method": "r²SCAN+rVV10", "program": "dft", "energy_above_hull_meV_per_atom": 12, "magnetic_order": "none"}, "notes_on_the_results": {"notes": ["The free electrons' plasma energy is 2.19 eV (2.5 along b, 2.4 at 12° from a and 1.4 at 13° from c). The plasmon is given for light polarised in the direction in which the crystal conducts best. That polarisation's ε₁ first rises through zero at 0.63 eV, but with an ε₂ of 16 that is too damped to count as a plasmon. The lowest zero that is sharp, or has little loss, is the plasmon at 15.00 eV.", "Up to 8 eV, the mean ε₂ of the transitions between bands has local peaks of 31 at 2.5 eV and 4.2 at 7.2 eV. For light polarised in the direction in which the crystal conducts best, the ε₂ of the transitions between bands is already over 1 at 0.3 eV, the lowest energy that is looked at, so no onset is given. A clear window, in which it stays under 1 just above the plasmon, is looked for only where the plasmon lies under 5 eV.", "At 633 nm, depending on the polarisation, the reflectance runs from 49 to 57%, a contrast of 8 points.", "The absorption of a small sphere of it in water has no strong, clear peak between 0.5 and 5 eV, but rises to 125 μm² per μm³ by 5 eV. The sphere's plasmon needs ε₁ near −3.5 and a small ε₂.", "From 2.29 eV to 2.79 eV, ε₁ is negative for one polarisation and positive for another, and that is the widest of several such stretches. But to count as hyperbolic it has to be larger in size than ε₂ in both, and no such range is 0.05 eV wide. Within that stretch it comes nearest at 2.61 eV, where ε is −7.8 + 27i at 4° from a and 10 + 37i nearly perpendicular to the ab plane."]}, "run_times": {"this_property": ["r²SCAN+rVV10 single point with independent-particle optics (22 atoms, 80 k-points, 40-point k-mesh for the optics, 384 bands, k·p interpolation between the k-points): 2.1 min on 16 vCPUs (AMD EPYC)."]}}